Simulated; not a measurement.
{"material": "amorphous B₃₉Al₂₄Si₂₄P₁₃ oxide", "family": "silicate glasses and oxynitrides", "design": {"base": "B", "second": "Al", "second_percent": 24, "third": "Si", "third_percent": 24, "fourth": "P", "fourth_percent": 13, "nitrogen": 0}, "nominal_atomic_percent": {"Al": 8.73, "B": 14.18, "O": 63.64, "P": 4.73, "Si": 8.73}, "method": "One cell of this glass, which learned potentials quenched from the melt and DFT then relaxed. One cell's values scatter about the glass's. Springs kept the hot anions from pairing. So fast a quench leaves more disorder than a real glass has, and the composition may really crystallise or unmix. VASP then calculated the cells in r²SCAN+rVV10 at one k-point, without spin. A cell counts as relaxed if no force is over 0.15 eV/Å. A learned potential proposes how the ions follow a strain or a field, and directions in which it slides are pinned. That can leave one cell's modulus a fifth too high. The moduli are Voigt's averages, an upper bound. Neighbours are counted within 1.32 times the cation's usual distance to its three nearest anions, and their means are over the cations. The mean bond length averages each kind of bond's median. The formation energy is from the elements' crystals and molecules, whose runs had their own cutoff and k-meshes, with no correction. The electrons' responses are plain r²SCAN's. The spectrum is of independent electrons on a finer mesh, with the empty bands raised by HSE06's shift. Tauc's line is fitted where α is 30,000 to 200,000 per cm, and no gap is given where it ends well below the cells' lowest transitions. The index is at 633 nm, from ε∞ in a finite field, with that spectrum's dispersion.", "check_against_measurements": {"summary": "Against measurements on dense films and bulk glasses of oxides and oxynitrides, this method's mean error, and its root-mean-square error in a change, were: density 1% low and 5% (45 cases); Young's modulus 18% low and 21% (29 cases); index 1% high and 3% (34 cases); dielectric constant κ 3% low and 37% (76 cases); Tauc gap 13% low and 23% (31 cases, and 1 with no value). Over amorphous materials of all sorts, they were 1% high and 2% for 50 bond lengths, and 1% high and 13% for 53 coordination numbers. No formation energy or thermal conductivity was compared.", "properties": {"density": {"bar": "met", "least_change_taken_as_resolved": "12%"}, "Young's modulus": {"bar": "missed, with an error in a change of 21% (23% among films), against a bar of 11% and 64% for predicting no change", "least_change_taken_as_resolved": "26%"}, "refractive index": {"bar": "missed, with an error in a change of 4.1% among films, against a bar of 3.5% and 19% for predicting no change", "least_change_taken_as_resolved": "7%"}, "dielectric constant κ": {"bar": "missed, with an error in a change of 37% (45% among films), against a bar of 15% and 90% for predicting no change", "least_change_taken_as_resolved": "57%"}, "Tauc gap": {"bar": "missed, with an error in a change of 23%, against a bar of 9% and 39% for predicting no change", "least_change_taken_as_resolved": "26%"}, "mean bond length": {"bar": "missed, with an error in a change of 2.7% among films, against a bar of 2% and 22% for predicting no change", "least_change_taken_as_resolved": "4%"}, "mean coordination number": {"bar": "missed, with an error in a change of 13% (15% among films), against a bar of 10% and 69% for predicting no change", "least_change_taken_as_resolved": "17%"}}}, "atoms_in_the_cell": {"Al": 9, "B": 14, "O": 65, "P": 5, "Si": 9}, "density_g_per_cm3": 2.285, "youngs_modulus_gpa": 61.988, "mean_coordination": 3.649, "mean_bond_length_angstrom": 1.565, "formation_energy_ev_per_atom": -2.757, "bulk_modulus_gpa": 38.541, "shear_modulus_gpa": 25.159, "failures": [], "structure_from_the_learned_potential": {"cubic_cell_side_angstrom": 10.963, "positions_angstrom": {"Al": [[9.517, 5.823, 3.809], [3.255, 7.819, 9.222], [4.537, 5.08, 8.651], [1.538, 5.823, 10.048], [5.071, 6.101, 4.609], [1.887, 1.624, 0.562], [9.335, 4.901, 9.999], [8.193, 3.31, 7.65], [8.677, 10.216, 9.678]], "B": [[10.926, 10.548, 0.287], [10.543, 6.303, 1.1], [6.71, 8.512, 0.068], [6.83, 6.51, 9.578], [3.506, 3.49, 6.658], [0.543, 8.184, 8.698], [5.551, 7.588, 2.063], [0.13, 3.939, 8.285], [7.143, 7.722, 3.913], [3.376, 8.247, 1.049], [1.614, 0.102, 4.867], [10.241, 0.133, 5.543], [6.927, 3.462, 1.412], [4.909, 4.007, 0.217]], "O": [[2.016, 5.455, 0.808], [0.231, 10.012, 1.602], [8.67, 9.598, 8.04], [6.837, 9.0, 4.279], [3.111, 0.684, 1.407], [3.187, 2.513, 7.57], [10.665, 5.788, 10.768], [2.042, 10.845, 6.203], [4.252, 7.434, 1.732], [1.699, 0.552, 8.514], [0.279, 0.14, 4.623], [3.592, 6.784, 5.097], [4.943, 3.96, 9.874], [6.19, 7.542, 10.16], [7.648, 3.785, 2.493], [9.715, 4.189, 8.34], [8.291, 7.082, 3.946], [8.593, 0.997, 10.018], [4.942, 10.634, 3.217], [2.729, 4.507, 3.054], [2.333, 2.476, 10.059], [10.214, 9.797, 10.399], [9.168, 4.176, 4.313], [10.358, 7.61, 8.374], [10.109, 8.591, 5.952], [1.458, 3.066, 1.522], [6.163, 6.661, 5.793], [0.359, 8.553, 3.52], [6.298, 0.236, 5.464], [9.598, 2.112, 2.82], [4.234, 4.554, 7.039], [9.239, 3.352, 10.857], [8.031, 1.788, 6.906], [9.922, 5.738, 2.097], [7.145, 2.282, 0.663], [0.484, 0.771, 0.063], [3.777, 3.704, 0.962], [6.474, 8.314, 1.411], [4.358, 9.288, 5.374], [8.207, 7.114, 7.219], [1.729, 8.304, 5.666], [2.509, 0.249, 3.919], [7.391, 9.545, 10.605], [6.114, 6.041, 8.408], [1.445, 7.595, 9.514], [10.876, 6.345, 4.794], [4.154, 2.184, 3.291], [5.99, 4.337, 1.008], [1.016, 9.318, 8.011], [10.654, 0.206, 6.922], [5.963, 7.041, 3.278], [7.5, 4.572, 6.751], [0.19, 7.571, 1.184], [7.577, 2.225, 4.359], [3.507, 8.638, 10.752], [7.969, 5.945, 9.958], [3.057, 3.299, 5.38], [3.569, 8.138, 7.563], [0.559, 2.705, 7.914], [5.107, 4.476, 4.11], [1.016, 4.831, 8.734], [8.965, 0.132, 5.189], [3.335, 6.072, 9.457], [2.293, 8.611, 1.904], [7.444, 3.057, 9.227]], "P": [[0.765, 8.677, 2.064], [8.636, 2.996, 3.472], [8.134, 2.372, 10.415], [2.446, 4.205, 1.563], [1.076, 10.703, 7.404]], "Si": [[3.698, 0.683, 2.888], [1.982, 2.192, 8.561], [3.806, 3.594, 3.979], [7.682, 1.084, 5.526], [0.311, 7.852, 5.049], [7.033, 6.06, 6.947], [5.586, 10.01, 4.599], [3.357, 8.11, 5.951], [9.266, 8.301, 7.34]]}}, "structure_relaxed_by_dft": {"cubic_cell_side_angstrom": 11.021, "positions_angstrom": {"Al": [[9.53, 5.897, 3.821], [3.213, 7.887, 9.252], [4.537, 5.183, 8.683], [1.525, 5.873, 10.088], [5.091, 6.139, 4.604], [2.002, 1.566, 0.538], [9.373, 4.902, 10.088], [8.235, 3.311, 7.756], [8.769, 10.248, 9.704]], "B": [[0.015, 10.551, 0.228], [10.588, 6.336, 1.113], [6.791, 8.539, 0.094], [6.867, 6.529, 9.626], [3.459, 3.578, 6.677], [0.513, 8.244, 8.727], [5.549, 7.697, 2.087], [0.131, 3.915, 8.407], [7.155, 7.783, 3.934], [3.37, 8.35, 1.042], [1.608, 0.067, 4.871], [10.3, 0.126, 5.583], [6.985, 3.415, 1.428], [4.968, 4.048, 0.194]], "O": [[2.012, 5.426, 0.755], [0.132, 9.995, 1.565], [8.718, 9.67, 8.048], [6.842, 9.049, 4.334], [3.208, 0.666, 1.428], [3.143, 2.553, 7.54], [10.694, 5.823, 10.834], [2.047, 10.858, 6.205], [4.244, 7.562, 1.762], [1.758, 0.523, 8.509], [0.269, 0.12, 4.646], [3.634, 6.857, 5.107], [4.97, 4.075, 9.905], [6.263, 7.536, 10.286], [7.659, 3.744, 2.537], [9.765, 4.164, 8.446], [8.307, 7.149, 3.95], [8.691, 0.961, 10.125], [4.98, 10.727, 3.293], [2.686, 4.513, 3.006], [2.487, 2.38, 10.091], [10.348, 9.835, 10.338], [9.124, 4.275, 4.358], [10.387, 7.668, 8.382], [10.172, 8.652, 5.963], [1.527, 3.023, 1.441], [6.208, 6.618, 5.794], [0.375, 8.606, 3.519], [6.357, 0.235, 5.531], [9.704, 2.213, 2.941], [4.19, 4.629, 7.096], [9.27, 3.346, 10.94], [8.093, 1.814, 6.963], [9.915, 5.809, 2.103], [7.224, 2.222, 0.701], [0.615, 0.687, 0.052], [3.846, 3.759, 0.972], [6.474, 8.428, 1.434], [4.379, 9.361, 5.432], [8.228, 7.191, 7.207], [1.735, 8.341, 5.665], [2.498, 0.194, 3.911], [7.539, 9.515, 10.656], [6.12, 6.144, 8.437], [1.409, 7.641, 9.548], [10.905, 6.402, 4.792], [4.089, 2.203, 3.361], [6.081, 4.297, 0.967], [1.021, 9.358, 8.026], [10.737, 0.204, 6.959], [5.967, 7.116, 3.29], [7.551, 4.605, 6.902], [0.287, 7.545, 1.217], [7.642, 2.239, 4.425], [3.49, 8.689, 10.784], [7.999, 5.917, 9.95], [3.003, 3.436, 5.391], [3.544, 8.188, 7.592], [0.554, 2.665, 8.084], [5.066, 4.526, 4.067], [1.015, 4.831, 8.813], [9.015, 0.132, 5.256], [3.317, 6.147, 9.495], [2.287, 8.758, 1.884], [7.484, 2.979, 9.319]], "P": [[0.764, 8.721, 2.062], [8.673, 3.047, 3.545], [8.198, 2.327, 10.504], [2.471, 4.194, 1.511], [1.101, 10.739, 7.42]], "Si": [[3.716, 0.683, 2.941], [2.032, 2.16, 8.608], [3.754, 3.647, 3.981], [7.74, 1.092, 5.591], [0.31, 7.905, 5.05], [7.071, 6.1, 6.994], [5.616, 10.082, 4.665], [3.365, 8.17, 5.974], [9.303, 8.366, 7.341]]}}, "run_times": ["melt and quench on the learned potential PET-MAD-S 1.6 (with VASP's single points, to correct its pressure), 6 runs (99 to 102 atoms): 3,291 to 8,667 s each on 4 vCPUs (AMD EPYC, Intel Xeon).", "r²SCAN+rVV10 relaxation in VASP, 6 runs (99 to 102 atoms): 279 to 1,005 s each on 16 vCPUs (AMD EPYC, Intel Xeon).", "r²SCAN response to a field in VASP, 4 runs (99 to 102 atoms): 610 to 2,086 s each on 16 vCPUs (AMD EPYC, Intel Xeon).", "r²SCAN response to a field in VASP (again, by damped steps, as the Born charges had missed their sum rule), 3 runs (101 to 102 atoms): 2,208 to 2,719 s each on 16 vCPUs (AMD EPYC).", "r²SCAN+rVV10 force constants in VASP, 4 runs (99 to 102 atoms): 442 to 895 s each on 16 vCPUs (AMD EPYC, Intel Xeon).", "r²SCAN+rVV10 elastic constants in VASP, 6 runs (99 to 102 atoms): 895 to 1,232 s each on 16 vCPUs (AMD EPYC, Intel Xeon).", "HSE06 levels in VASP, 4 runs (99 to 102 atoms): 123 to 436 s each on 16 vCPUs (AMD EPYC, Intel Xeon).", "r²SCAN optical spectrum in VASP, 4 runs (99 to 102 atoms): 363 to 629 s each on 16 vCPUs (AMD EPYC, Intel Xeon)."]}